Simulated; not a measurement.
{"formula": "Sc4Nb2Si3C3", "space_group": "C2/c", "property": "Bader charges", "method": {"name": "r²SCAN, with Bader's analysis of the density", "program": "our DFT code", "known_error": "In our tests on over 100 crystals, our DFT code's and VASP's mean charges of an element differed by 0.01 e in the median, and by about 0.3 e at most, in perchlorates, where our DFT code's match a calculation with all the electrons."}, "notes": ["A Bader charge is not an oxidation state: in a salt it's usually smaller, and in an alloy it also counts how the atoms share the space.", "Our own script averages the atoms' charges, and gives any maximum of the density on a bond between two like atoms of a non-metal or metalloid to those atoms.", "Electrons between the atoms, as in an electride, count as an atom's unless the density has a maximum there."], "structure": {"cell": {"a": 9.787, "b": 5.66, "c": 13.779, "beta": 104.06}, "sites": [["Sc", "8f", 0.116, 0.0757, 0.0979], ["Sc", "8f", 0.2131, 0.0881, 0.4022], ["Nb", "8f", 0.0598, 0.4129, 0.9198], ["Si", "4e", 0, 0.8465, 0.25], ["Si", "8f", 0.1305, 0.4551, 0.2489], ["C", "4c", 0.25, 0.25, 0], ["C", "8f", 0.0805, 0.2585, 0.5002]], "relaxed_in": "r²SCAN", "starting_structure": "a calculated one from the Open Quantum Materials Database"}, "values": {"mean_charges_e": {"Sc": 1.63, "Nb": 1.43, "Si": -1.1, "C": -2.03}, "mean_basin_volumes_Å3": {"Sc": 10.5, "Nb": 13.2, "Si": 24.1, "C": 14.7}}, "ground_state": {"method": "r²SCAN", "program": "our DFT code", "energy_above_hull_meV_per_atom": 72, "magnetic_order": "none"}, "run_times": {"this_property": ["Our DFT code, r²SCAN single point with Bader charges (24 atoms, 240 k-points): 24 s on 16 vCPUs (AMD EPYC)."]}}